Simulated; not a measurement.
{"formula": "CdSiP2", "space_group": "I-42d", "property": "the optical frequencies, with the atoms that move in each", "method": {"name": "lattice dynamics at Γ, starting from the crystal as relaxed in r²SCAN+rVV10", "program": "our DFT code", "run_in": "r²SCAN+rVV10", "as_run": ["Our DFT code calculated the vibrations at Γ from displacements in r²SCAN+rVV10, for the relaxed crystal."], "in_general": "The harmonic frequencies at the zone centre of the primitive cell are calculated in the ground state's own method and magnetic order, for a metal or an insulator. They leave out the longitudinal shift, anharmonicity and the rest of the zone, so they can't show that a crystal is stable. Against 15 or more crystals' measurements, r²SCAN's and HSE06's highest frequency was typically 2 or 3% off, more if soft. Our DFT code gives the force constants, or VASP the forces on displaced atoms, from which our own scripts take them. The scripts impose the crystal's symmetry and the acoustic sum rule, and find the modes."}, "notes": ["Our DFT code calculated the vibrations at Γ from displacements in r²SCAN+rVV10, for the relaxed crystal."], "structure": {"cell": {"a": 5.679, "c": 10.443}, "sites": [["Cd", "4a", 0, 0, 0], ["Si", "4b", 0, 0, 0.5], ["P", "8d", 0.2956, 0.25, 0.125]], "relaxed_in": "r²SCAN+rVV10", "starting_structure": "a calculated one from the Open Quantum Materials Database"}, "values": {"lowest_optical_vibration_at_Γ_in_cm⁻¹": 68, "highest_vibration_at_Γ_without_the_longitudinal_shift_in_cm⁻¹": 483}, "notes_on_the_results": {"notes": ["Optical vibrations at Γ in cm⁻¹, each with the element that has the largest share of its kinetic energy: 68 (×2, 82% Cd), 88 (93% Cd), 110 (37% Cd), 155 (×2, 35% Cd), 250 (×2, 49% P), 283 (×2, 86% P), 298 (100% P), 298 (85% P), 316 (61% P), 326 (100% P), 386 (100% P), 448 (66% Si), 452 (×2, 62% Si), 483 (×2, 53% Si), 483 (55% P). In a polar crystal these are the transverse frequencies.", "Each element's frequency in cm⁻¹, if one of its atoms moved in every primitive cell, all in step, with the other atoms held, as a root mean square over sites and directions: Cd 122, Si 374 and P 326. The root mean square of all the frequencies at Γ, with the three acoustic ones as zero, is 303 cm⁻¹."]}, "run_times": {"this_calculation": ["Our DFT code, r²SCAN+rVV10 finite-difference Γ-point phonons with their ground state (8 atoms, 5×5×5 k-mesh): 2.2 min on 16 vCPUs (AMD EPYC)."]}}